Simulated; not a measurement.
{"formula": "Fe0.75Zn0.25Ta2O6", "space_group": "P4_2/mnm", "property": "random alloy", "of": {"alloy": "Fe1-xZnxTa2O6", "x": 0.25}, "method": {"name": "r²SCAN+U (U = 2.5 eV on Fe) on a special quasirandom cell of 108 atoms, at 0 K and without the entropy of mixing; the gap is HSE06's without spin–orbit coupling, from that cell's highest filled level to its lowest empty one", "program": "The DFT code, and icet 4.0 for the arrangement", "known_error": "In our tests on 44 magnetic insulators of 3d metals, HSE06 missed the measured gap, mostly an edge of absorption, by 0.7 eV on average, and was usually too wide."}, "notes": ["The gap is that of one small arrangement, whose outermost levels may lie on a few atoms, so it can differ in a larger cell.", "In our tests two codes' mixing energies differed by up to 1.3 meV per atom, which here would be 0.06 eV in the interaction parameter.", "r²SCAN+U can choose the wrong magnetic order for an end member, or give one to a crystal that really has none.", "The cell holds only 3 Zn atoms, so it is a rough stand-in for a random alloy.", "The distances are means over each shared site's 6 nearest atoms."], "structure": {"cell": {"a": 4.762, "c": 9.199}, "sites": [[{"Fe": 0.75, "Zn": 0.25}, "2a", 0, 0, 0], ["Ta", "4e", 0, 0, 0.331], ["O", "4f", 0.3114, 0.3114, 0], ["O", "8j", 0.2938, 0.2938, 0.3208]], "relaxed_in": "r²SCAN+U", "starting_structure": "one between the relaxed FeTa2O6 and ZnTa2O6, both begun in the structure of FeTa2O6, which is a measured one from the Crystallography Open Database"}, "values": {"band_gap_eV": 2.59, "mixing_energy_meV_per_atom": 0.0, "interaction_parameter_eV_per_shared_site": 0.001, "formation_energy_eV_per_atom": -2.872, "net_spin_moment_μB_per_atom": null, "mean_sizes_of_spin_moments_in_atomic_spheres_μB": {"Fe": 3.48}, "density_g_per_cm3": 8.22, "volume_Å3_per_atom": 11.59, "volume_above_vegards_law_percent": 0.0, "mean_nearest_neighbour_distances_Å": {"Fe–O": 2.14, "Zn–O": 2.12}}, "ground_state": {"method": "r²SCAN+U", "program": "dft", "energy_above_hull_meV_per_atom": 2}, "notes_on_the_results": {"notes": ["The cell's spins were started in the antiferromagnetic order that was found for FeTa2O6, with its ions' orbitals filled as in the end members. No other start was tried, so a lower state may exist, and a real alloy's spins may be disordered. The mixing energy is taken from each end member's own lowest state, which for ZnTa2O6 has no moments.", "The cell's net moment of 0.04 μB per atom doesn't count as a value, since it depends on how this one arrangement shares the atoms between the two directions of spin.", "The structure is the supercell's average, in FeTa2O6's symmetry, and the atoms lie up to 0.04 Å from its sites. A learned potential took the relaxation's first steps, and DFT finished it.", "The formation energy is relative to Fe's fitted energy, hcp Zn, bcc Ta and O₂'s fitted energy."]}, "run_times": {"this_property": ["r²SCAN+U single point, 11 runs: from 7 s (18 atoms, 75 k-points, light settings) to 33 s (36 atoms, 32 k-points, spin-polarised, light settings) on 4 vCPUs (AMD EPYC), summing to 3.1 min.", "r²SCAN+U single point, 4 runs (36 atoms, spin-polarised): from 15 s (32 k-points, light settings) to 57 s (96 k-points) on 16 vCPUs (AMD EPYC), summing to 1.9 min.", "r²SCAN+U search for the lowest filling of the orbitals, 2 runs (spin-polarised, light settings): 24 s (36 atoms, 12 k-points) and 31 s (18 atoms, 18 k-points) on 4 vCPUs (AMD EPYC).", "r²SCAN+U relaxation (18 atoms, 75 k-points, spin-polarised, 6 steps): 12 s on 16 vCPUs (Intel Xeon).", "r²SCAN+U single point with band energies, 3 runs (36 atoms, spin-polarised): from 26 s (16 k-points, bands at 14 k-points) to 91 s (96 k-points, bands at 55 k-points) on 16 vCPUs, summing to 2.9 min.", "r²SCAN+U+SOC single point with band energies (36 atoms, 16 k-points, bands at 14 k-points): 5.4 min on 16 vCPUs (AMD EPYC).", "The learned potential PET-MAD, first guess at the structure, which DFT may not use (18 atoms): 14 s on 4 vCPUs (Intel Xeon).", "r²SCAN single point, 2 runs (18 atoms): 8 s (75 k-points, spin-polarised) and 10 s (192 k-points) on 4 vCPUs (Intel Xeon).", "r²SCAN relaxation (18 atoms, 75 k-points, 5 steps): 10 s on 4 vCPUs (Intel Xeon).", "r²SCAN single point with band energies (18 atoms, 192 k-points, bands at 58 k-points): 8 s on 16 vCPUs (AMD EPYC).", "r²SCAN single point with band energies (18 atoms, 192 k-points, bands at 3 k-points): 12 s on 4 vCPUs (Intel Xeon).", "The learned potential PET-OMat, relaxations of the shaken end members, with the choice of their supercell (108 atoms): 44 s on 4 vCPUs (Intel Xeon).", "icet and the learned potential PET-OMat, search for a special quasirandom structure, and its relaxation to start DFT from (108 atoms): 35 s on 4 vCPUs (AMD EPYC).", "r²SCAN+U relaxation (108 atoms, 12 k-points, spin-polarised, 5 steps): 4.6 min on 16 vCPUs (AMD EPYC).", "r²SCAN+U single point (108 atoms, 45 k-points, spin-polarised): 9.6 min on 16 vCPUs (AMD EPYC).", "r²SCAN+U single point with band energies, 3 runs (108 atoms, 45 k-points, spin-polarised): from 14 min (bands at 30 k-points) to 20 min (bands at 55 k-points) on 16 vCPUs (AMD EPYC), summing to 51 min.", "HSE06 single point with band energies, 2 runs (108 atoms, 8 k-points, bands at 3 k-points, spin-polarised): 10 min each on 32 vCPUs (AMD EPYC).", "PBEsol+U single point, 2 runs (108 atoms, 4 k-points, spin-polarised): 30 to 36 s each on 16 vCPUs (AMD EPYC).", "PBEsol+U search for the lowest filling of the orbitals (108 atoms, 4 k-points, spin-polarised, light settings): 2.8 min on 16 vCPUs (AMD EPYC).", "Together these used 33 vCPU-hours.", "Of these, the runs added for a random alloy's supercell (methods run: r²SCAN+U, a learned potential, r²SCAN, HSE06, PBEsol+U) used 31 vCPU-hours.", "A calculation may also rest on runs that weren't added for it.", "Its runs, timed or not, include those on its pure end members."]}}